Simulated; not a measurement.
{"film": "amorphous Ga–Zn oxide (Ga:Zn = 5:1)", "defect": "one added H", "method": "Plane-wave PAW DFT in VASP 6.6.1, with the potentials In_d, Ga_d_GW, Zn, O and H, at 450 eV, in a periodic amorphous cell of about 72 metal atoms, made self-consistent at the one k-point (¼, ¼, ¼). Each run begins with a rough one in PBEsol, which in a charged cell gives a BRMIX warning, as it starts from neutral atoms. Every run is a single point at a structure that r²SCAN relaxed in our DFT code, in a cell that a learned potential had quenched. A defect's structure is a minimum from a search about one site. It needn't be the lowest there, nor its charge the stable one. The cell has one defect for about 100 O, and a uniform background cancels any charge. Its O are matched to the perfect film's by the least movement, which also names any vacant site, and a distance from the defect is from the nearest of that site and its H. r²SCAN and LAK are meta-GGAs, and HSE06 is a screened hybrid. A quadrupole coupling, as NMR sees it, is C_Q = eQV_zz/h, where V_zz is the largest principal value in size of the electric field gradient at the nucleus, with the atoms at rest and no spin. η is that tensor's asymmetry, from 0 to 1, and near 1 the sign of C_Q means little. Q is 2.85783 for ²H, −25.58 for ¹⁷O, 772 for ¹¹⁵In, 107 for ⁷¹Ga and 122 for ⁶⁷Zn, in mb (Pyykkö, Mol. Phys. 116, 1328, 2018), the last good to 8%. The cores are frozen, so their polarisation is left out. The atoms described are any H, any hydroxyl's O, the nearest metal to any H on metal and, where electrons are trapped, the nearby metal or pair of metals whose spheres gain most s electrons in r²SCAN. Beside an H, those must also match the metals that hold the electrons in our DFT code. If that leaves no O or no metal, the most changed one is added, which is that within 4 Å whose 1s level the defect moves most, up or down. In, Ga and Zn count as bonded to O within 2.65, 2.35 and 2.5 Å, and to H within 2.45, 2.2 and 2.25, and H to O within 1.3.", "film's_making": "The film is modelled by 8 cubic, periodic and stoichiometric cells of 174 atoms, with no surface and no hydrogen of their own. A learned potential cooled each from a melt, at 10 K/ps from 1,900 to 700 K, at no pressure. r²SCAN relaxed the cells to zero pressure, though a cube keeps a shear stress of about 1 GPa, and aged them: it put a vacancy (neutral, and +2) or a proton at each O, or a hydride beside each metal atom, relaxed, undid that and relaxed again, and kept any form that was over 0.04 eV lower with no O–O or metal–metal bond. A wider search can still find lower ones. A sputtered or ALD film isn't made so, and its structure may differ.", "known_errors": "Against PySCF's r²SCAN with all electrons in 11 small molecules, the gradients at In, Ga and Zn were on average 10 to 12% too small with the usual potentials, and 2 to 4% with semicore ones, which free the next s and p shells. With either they were about 4% too small at O, and 3% too large at H. In four cells of amorphous InGaZnO₄, semicore potentials raised In's by 10%, Ga's by 9% and Zn's by 4%. No value here is corrected for that. In five defects' cells with the usual potentials, a cutoff of 600 eV or four k-points moved an element's in r²SCAN by under 1% on average. No larger cell was tried, and no second code has repeated a film.", "lab_check": "Against seven measured couplings of Zn, Ga and O in crystalline oxides and hydroxides, r²SCAN's median miss was 20%, which misses our bar of 15%, LAK's 20% and HSE06's 18%. r²SCAN's were 20 to 26% too small at three Ga, 43% at the one Zn, and up to 17% too large at three O. With semicore potentials, which we tried afterwards, its median miss was 18%. We found none at In or H, or in a film.", "series": "Quadrupole couplings: added H atoms in amorphous Ga–Zn oxide (Ga:Zn = 5:1)", "cell": {"name": "cell 5, site 85", "atoms_with_no_defect": "Ga60 Zn12 O102", "side_Å": 12.83, "film's_density_g/cm³": 5.2}, "charge": "+1", "hydrogen_is": "a hydroxyl", "atoms_within_4_Å_of_the_defect_or_described_below,_by_their_numbers_in_this_cell,_xyz_in_Å": "H 174: 0.00 0.00 0.00; O 135: -0.47 -0.89 -0.01; O 128: 0.81 1.32 -0.17; Ga 29: -2.13 -0.48 -0.75; Ga 23: 2.08 0.48 -1.26; Zn 60: -0.40 0.60 2.45; Ga 9: 0.78 -2.38 -0.65; O 162: 1.34 -1.10 -1.97; O 85: -2.44 0.68 0.72; O 118: 1.23 -0.32 2.77; Zn 62: 2.54 -0.91 1.46; Ga 5: 0.41 3.04 0.08; O 105: 1.66 -2.58 0.95; O 138: 3.35 0.20 0.06; O 142: -2.79 0.25 -2.24; O 101: -0.75 -3.36 -1.01; O 164: -3.09 -2.01 -0.37; O 89: -1.35 3.42 0.64; Ga 1: -3.02 2.36 0.07; O 165: -0.13 2.44 3.03; O 169: -2.04 -0.06 3.35", "nuclei": [{"nucleus": "²H of atom 174", "is": "a hydroxyl's H", "neighbours_(and_how_many_O_each_metal_has)": "nearest O at 1.007 and 1.55 Å; its O has Ga at 1.86 Å (4 O), Ga at 2.04 Å (5 O)", "C_Q_MHz": {"r²SCAN": 0.171, "LAK": 0.167, "HSE06": 0.17}, "η": {"r²SCAN": 0.1, "LAK": 0.11, "HSE06": 0.1}}, {"nucleus": "¹⁷O of atom 135", "is": "a hydroxyl's O", "neighbours_(and_how_many_O_each_metal_has)": "Ga at 1.86 Å (4 O), Ga at 2.04 Å (5 O); H at 1.007 Å", "from_the_defect_Å": 1.01, "in_the_perfect_film": "Ga at 1.82 Å (4 O), Ga at 1.94 Å (5 O), Zn at 2.26 Å (6 O)", "moved_from_there_Å": 0.55, "in_the_perfect_film_in_r²SCAN": {"C_Q_MHz": 3.08, "η": 0.98}, "C_Q_MHz": {"r²SCAN": 5.37, "LAK": 5.24, "HSE06": 5.51}, "η": {"r²SCAN": 0.52, "LAK": 0.61, "HSE06": 0.51}}, {"nucleus": "⁶⁷Zn of atom 60", "is": "the most changed metal within 4 Å", "neighbours": "O at 1.90, 1.95 and 1.98 Å; nearest metal Ga at 3.02 Å", "from_the_defect_Å": 2.55, "in_the_perfect_film": "O at 1.95, 2.13, 2.26, 2.28, 2.32 and 2.39 Å; nearest metal Ga at 3.11 Å", "moved_from_there_Å": 0.55, "in_the_perfect_film_in_r²SCAN": {"C_Q_MHz": 12.8, "η": 0.69}, "C_Q_MHz": {"r²SCAN": 37.5, "LAK": 38.0, "HSE06": 37.7}, "η": {"r²SCAN": 0.29, "LAK": 0.28, "HSE06": 0.3}}], "other_atoms_within_4_Å": {"columns": "the atom (and its neighbours), its distance from the defect in Å, C_Q in MHz in the perfect film in r²SCAN, the same here in r²SCAN, LAK and HSE06, and η here in r²SCAN", "rows": ["O 128 (Ga2, was Ga2Zn) 1.55 5.32 -5.56 -5.22 -5.78 0.86", "Ga 29 (4 O) 2.31 -30.8 -24.3 -24.3 -25.6 0.56", "Ga 23 (4 O) 2.48 10.1 -11.1 -11.1 -11.6 0.58", "Ga 9 (5 O) 2.59 -8.0 -10.4 -10.7 -11.1 0.70", "O 162 (Ga3) 2.62 6.19 6.40 5.99 6.59 0.47", "O 85 (Ga3, was Ga3Zn) 2.64 3.02 3.69 3.49 3.84 0.61", "O 118 (GaZn2) 3.05 5.31 6.08 5.63 6.27 0.28", "Zn 62 (4 O) 3.07 -13.0 -11.6 -11.8 -12.1 0.69", "Ga 5 (4 O) 3.07 -22.4 -20.1 -20.1 -21.0 0.23", "O 105 (GaZn2, was Ga2Zn2) 3.21 -3.33 4.94 4.63 5.05 0.76", "O 138 (GaZn2) 3.35 4.59 3.35 3.15 3.42 0.39", "O 142 (Ga3) 3.59 -5.48 -5.70 -5.46 -5.82 0.77", "O 101 (Ga2Zn) 3.59 5.00 5.73 5.38 5.89 0.28", "O 164 (Ga3) 3.70 5.26 5.71 5.40 5.88 0.27", "O 89 (Ga3Zn) 3.73 2.31 2.36 2.22 2.45 0.78", "Ga 1 (5 O) 3.83 -11.4 -11.2 -11.3 -11.7 0.41", "O 165 (GaZn2) 3.90 4.86 4.77 4.41 4.94 0.57", "O 169 (Ga2Zn) 3.92 4.94 5.14 4.80 5.30 0.35"]}, "run_times": ["r²SCAN ground state, with core levels and field gradients, in VASP, 2 runs (174 to 175 atoms): 496 to 680 s each on 16 vCPUs (AMD EPYC, Intel Xeon).", "LAK ground state, with core levels and field gradients, in VASP (175 atoms): 547 s on 16 vCPUs (Intel Xeon).", "HSE06 ground state, with core levels and field gradients, in VASP (175 atoms): 3,073 s on 16 vCPUs (Intel Xeon)."]}